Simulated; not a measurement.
{"formula": "GaTiF6", "space_group": "P-1", "property": "surface energy and band edges", "of": {"face": "(1 1 2)", "termination": "half a plane of F, with half a plane of F at 0.58 Å and GaTiF2 at 1.65 Å beneath it as cut"}, "method": {"name": "r²SCAN+U (U = 1.4 eV on Ti) on a slab", "program": "dft"}, "notes": ["The cut isn't flat, but goes round some atoms.", "The cut breaks 10.6 Ga–F (1.88 to 1.91 Å) bonds per nm², for the two new faces together.", "In the slab, the orbitals that have a U started from the crystal's own filling. The free atoms were slightly shaken. The outer ions' other fillings weren't searched, and one may lie lower.", "The slab is bare and stoichiometric. A learned potential (PET-OMat) chose its cut and starting positions, from which r²SCAN+U relaxed it, with its middle held.", "The remaining notes are on the crystal's structure and ground state.", "In our tests on five chlorides and bromides, the gap in r²SCAN with a U was up to 1.5 eV too narrow. We have tested no fluoride, whose gap may be several eV too narrow.", "r²SCAN+U can choose the wrong magnetic order, or give one to a crystal that really has none.", "A U can give moments to a compound with one d electron that really has none, as it does the metal SrVO₃, and VO₂, whose ions really pair.", "With a U, an order of the d orbitals can distort a crystal far more than it really does."], "caution": "Some of these results are doubtful; see the notes after them.", "structure": {"cell": {"a": 5.009, "b": 5.07, "c": 5.35, "alpha": 62.83, "beta": 62.18, "gamma": 60.85}, "sites": [["Ga", "1a", 0, 0, 0], ["Ti", "1h", 0.5, 0.5, 0.5], ["F", "2i", 0.1222, 0.7536, 0.7632], ["F", "2i", 0.2505, 0.6492, 0.2404], ["F", "2i", 0.3593, 0.1285, 0.7508]], "relaxed_in": "r²SCAN+U (U = 1.4 eV on Ti)", "starting_structure": "a calculated one, made by putting other elements into a structure from the Materials Project or the Crystallography Open Database and relaxing it with the learned potential PET-OMat", "slab": {"atoms": 32, "thickness_A": 10.7, "surface_cell": {"a": 5.1, "b": 7.37, "gamma": 88.9}}}, "values": {"surface_energy_J_per_m2": null, "ionisation_energy_eV": null, "electron_affinity_eV": null}, "ground_state": {"method": "r²SCAN+U", "program": "dft", "energy_above_hull_meV_per_atom": 0, "magnetic_order": "ferromagnetic", "kind_of_order_is_decided_in_this_method": false}, "notes_on_the_results": {"notes": ["The slab, or the cell that it's set against, may not have kept the crystal's state of spins and orbitals. So its figures are unreliable, and none is given as a value.", "The remaining notes are on the crystal's structure and ground state.", "The crystal's relaxation began in space group R-3 with 8 atoms in the primitive cell, and didn't keep that symmetry.", "The magnetic order is undecided, since the lowest states are too close to rank with confidence.", "The gap depends on the order: in r²SCAN+U and on the same k-points, another state, with opposed spins and no net moment, has a gap that is 0.10 eV wider."], "on_the_method": {"known_error": "None applies, since it gives no value."}}, "run_times": {"this_property": ["The learned potential PET-OMat, first guess at the structure, which DFT may not use (8 atoms): 7 s on 4 vCPUs (Intel Xeon).", "The learned potential PET-OMat, screening and relaxations of candidate slabs, 3 runs (at most 96 atoms): from 77 s (1 face) to 5.3 min (12 faces) on 16 vCPUs, summing to 8.3 min.", "r²SCAN+U relaxation in a fixed cell, 9 runs (spin-polarised): from 11 s (8 atoms, 108 k-points, 5 steps) to 1.7 min (32 atoms, 12 k-points, cell with vacuum, 8 steps) on 16 vCPUs, summing to 8.0 min.", "r²SCAN+U single point, 3 runs (8 atoms, spin-polarised): from 10 s (108 k-points) to 14 s (120 k-points) on 4 vCPUs, summing to 35 s.", "r²SCAN+U single point, 3 runs (32 atoms, 12 k-points, cell with vacuum): 11 to 15 s each on 16 vCPUs, summing to 38 s.", "r²SCAN+U single point with band energies (8 atoms, 4×4×4 k-mesh, bands at 1 k-point, spin-polarised): 9 s on 4 vCPUs (AMD EPYC).", "HSE06 single point with band energies (8 atoms, 4×4×4 k-mesh, bands at 1 k-point, spin-polarised): 29 s on 16 vCPUs (AMD EPYC).", "Together these used 4.7 vCPU-hours.", "These runs were for 3 cuts of its faces together."]}}